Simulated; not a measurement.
{"formula": "Ti3VZn4", "space_group": "Pmmm", "property": "Bader charges", "method": {"name": "r²SCAN, with Bader's analysis of the density", "program": "our DFT code", "known_error": "In our tests on over 100 crystals, our DFT code's and VASP's mean charges of an element differed by 0.01 e in the median, and by about 0.3 e at most, in perchlorates, where our DFT code's match a calculation with all the electrons."}, "notes": ["Sites are numbered by element in the order of the structure's list, and are given only where an element's atoms differ by 0.05 e or more.", "A Bader charge is not an oxidation state: in a salt it's usually smaller, and in an alloy it also counts how the atoms share the space.", "Our own script averages the atoms' charges, and gives any maximum of the density on a bond between two like atoms of a non-metal or metalloid to those atoms.", "Electrons between the atoms, as in an electride, count as an atom's unless the density has a maximum there.", "The remaining notes are on the crystal's structure and ground state.", "r²SCAN can give a metal moments that are too large, or that the real one lacks, and can choose the wrong order."], "caution": "The crystal's structure or ground state is in some doubt; see the notes after the results.", "structure": {"cell": {"a": 3.959, "b": 3.909, "c": 7.75}, "sites": [["Ti", "1a", 0, 0, 0], ["Ti", "2r", 0, 0.5, 0.2545], ["V", "1c", 0, 0, 0.5], ["Zn", "1f", 0.5, 0.5, 0], ["Zn", "1h", 0.5, 0.5, 0.5], ["Zn", "2s", 0.5, 0, 0.2558]], "relaxed_in": "r²SCAN", "starting_structure": "a calculated one from the Alexandria database"}, "values": {"mean_charges_e": {"Ti": 1.02, "V": 0.52, "Zn": -0.89}, "charges_of_unlike_sites_e": {"Ti1": 0.98, "Ti2": 1.04, "Zn1": -0.99, "Zn2": -0.82, "Zn3": -0.88}, "mean_basin_volumes_Å3": {"Ti": 12.0, "V": 13.3, "Zn": 17.7}}, "ground_state": {"method": "r²SCAN", "program": "our DFT code", "energy_above_hull_meV_per_atom": 32, "magnetic_order": "antiferromagnetic"}, "notes_on_the_results": {"notes": ["The remaining notes are on the crystal's structure and ground state.", "In its magnetic order, a distortion shifts atoms by up to 0.01 Å, which is averaged out in the structure that is given."]}, "run_times": {"this_property": ["Our DFT code, r²SCAN single point with Bader charges (16 atoms, 400 k-points, spin-polarised): 62 s on 16 vCPUs (AMD EPYC)."]}}